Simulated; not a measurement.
{"formula": "C7H7N2NdO8", "space_group": "P-1", "property": "electric field gradients and quadrupole couplings", "method": {"name": "r²SCAN+rVV10", "program": "our DFT code", "known_error": "In our tests on 74 crystals, 83 quadrupole couplings of various elements lay typically 10% from the measured ones, and within 25% four times in five, though small ones can be far off."}, "notes": ["The gradients are for atoms at rest. Vzz is the tensor's principal value of largest size. A coupling is the size of eQVzz/h, for the isotope's tabulated quadrupole moment Q (Stone, IAEA, INDC(NDS)-0833, 2021). A site's number counts its element's sites in the structure's order.", "Our tests had no ²H, and no ¹⁴N in a molecule. Where water or a CH₃, NH₃ or NH₄ group turns, a measured coupling is an average, and can be far smaller.", "Any hyperfine field from the 4f moments of Nd is left out.", "The remaining notes are on the crystal's structure and ground state.", "Nd is calculated as trivalent, with its 4f electrons held in the core, so their moment and levels are left out. Its PAW file is pslibrary's, regenerated with an added f projector that was set by agreement with VASP.", "The gap in r²SCAN+rVV10 is usually too narrow, but the 4f levels that are left out, above all Pr's and Tb's, can really lie inside a wide gap, and make the real one narrower still."], "caution": "Some of these results are doubtful; see the notes after them.", "values": {"sites": {"Nd": {"Vzz_1e21_V_per_m2": null}, "C1": {"Vzz_1e21_V_per_m2": 3.74, "asymmetry": 0.25}, "C2": {"Vzz_1e21_V_per_m2": 3.59, "asymmetry": 0.31}, "C3": {"Vzz_1e21_V_per_m2": 2.51, "asymmetry": 0.65}, "C4": {"Vzz_1e21_V_per_m2": 3.22, "asymmetry": 0.6}, "C5": {"Vzz_1e21_V_per_m2": 3.25, "asymmetry": 0.65}, "C6": {"Vzz_1e21_V_per_m2": 3.38, "asymmetry": 0.64}, "C7": {"Vzz_1e21_V_per_m2": 3.77, "asymmetry": 0.26}, "O1": {"Vzz_1e21_V_per_m2": -12.4, "asymmetry": 0.43, "isotope": "17O", "quadrupole_coupling_size_MHz": 7.65, "highest_NQR_line_MHz": 2.22}, "O2": {"Vzz_1e21_V_per_m2": -11.4, "asymmetry": 0.68, "isotope": "17O", "quadrupole_coupling_size_MHz": 7.03, "highest_NQR_line_MHz": 1.96}, "O3": {"Vzz_1e21_V_per_m2": -12.8, "asymmetry": 0.8, "isotope": "17O", "quadrupole_coupling_size_MHz": 7.92, "highest_NQR_line_MHz": 2.17}, "O4": {"Vzz_1e21_V_per_m2": -10.6, "asymmetry": 0.85, "isotope": "17O", "quadrupole_coupling_size_MHz": 6.54, "highest_NQR_line_MHz": 1.77}, "O5": {"Vzz_1e21_V_per_m2": -12.4, "asymmetry": 0.49, "isotope": "17O", "quadrupole_coupling_size_MHz": 7.67, "highest_NQR_line_MHz": 2.2}, "O6": {"Vzz_1e21_V_per_m2": -11.5, "asymmetry": 0.59, "isotope": "17O", "quadrupole_coupling_size_MHz": 7.11, "highest_NQR_line_MHz": 2.01}, "O7": {"Vzz_1e21_V_per_m2": -12.8, "asymmetry": 0.81, "isotope": "17O", "quadrupole_coupling_size_MHz": 7.91, "highest_NQR_line_MHz": 2.16}, "O8": {"Vzz_1e21_V_per_m2": -12.6, "asymmetry": 0.39, "isotope": "17O", "quadrupole_coupling_size_MHz": 7.82, "highest_NQR_line_MHz": 2.28}, "N1": {"Vzz_1e21_V_per_m2": -9.28, "asymmetry": 0.47, "Vzz_axis": "at 57° to its shortest bond (to C)", "isotope": "14N", "quadrupole_coupling_size_MHz": 4.59, "highest_NQR_line_MHz": 3.98}, "N2": {"Vzz_1e21_V_per_m2": -9.47, "asymmetry": 0.43, "Vzz_axis": "at 58° to its shortest bond (to C)", "isotope": "14N", "quadrupole_coupling_size_MHz": 4.68, "highest_NQR_line_MHz": 4.02}, "H1": {"Vzz_1e21_V_per_m2": 3.61, "asymmetry": 0.12, "isotope": "2H", "quadrupole_coupling_size_MHz": 0.25, "highest_NQR_line_MHz": 0.195}, "H2": {"Vzz_1e21_V_per_m2": 3.45, "asymmetry": 0.11, "isotope": "2H", "quadrupole_coupling_size_MHz": 0.238, "highest_NQR_line_MHz": 0.186}, "H3": {"Vzz_1e21_V_per_m2": 2.75, "asymmetry": 0.07, "isotope": "2H", "quadrupole_coupling_size_MHz": 0.19, "highest_NQR_line_MHz": 0.146}, "H4": {"Vzz_1e21_V_per_m2": 3.55, "asymmetry": 0.1, "isotope": "2H", "quadrupole_coupling_size_MHz": 0.246, "highest_NQR_line_MHz": 0.19}, "H5": {"Vzz_1e21_V_per_m2": 2.73, "asymmetry": 0.17, "isotope": "2H", "quadrupole_coupling_size_MHz": 0.188, "highest_NQR_line_MHz": 0.149}, "H6": {"Vzz_1e21_V_per_m2": 2.83, "asymmetry": 0.06, "isotope": "2H", "quadrupole_coupling_size_MHz": 0.195, "highest_NQR_line_MHz": 0.149}, "H7": {"Vzz_1e21_V_per_m2": 2.68, "asymmetry": 0.08, "isotope": "2H", "quadrupole_coupling_size_MHz": 0.185, "highest_NQR_line_MHz": 0.143}}}, "structure": {"cell": {"a": 7.787, "b": 8.568, "c": 8.639, "alpha": 115.43, "beta": 100.33, "gamma": 97.49}, "sites": [["Nd", "2i", 0.1609, 0.4182, 0.1766], ["C", "2i", 0.0726, 0.9951, 0.072], ["C", "2i", 0.1081, 0.3452, 0.7515], ["C", "2i", 0.227, 0.2211, 0.7469], ["C", "2i", 0.2429, 0.0895, 0.5889], ["C", "2i", 0.4198, 0.131, 0.9038], ["C", "2i", 0.4349, -0.0022, 0.7453], ["C", "2i", 0.4405, 0.5239, 0.5655], ["O", "2i", 0.0058, 0.3243, 0.6123], ["O", "2i", 0.0571, 0.849, 0.0761], ["O", "2i", 0.0785, 0.7026, 0.715], ["O", "2i", 0.1127, 0.4672, 0.9039], ["O", "2i", 0.1931, 0.1325, 0.1733], ["O", "2i", 0.2816, 0.5239, 0.5023], ["O", "2i", 0.3009, 0.7238, 0.2508], ["O", "2i", 0.4903, 0.4407, 0.2779], ["N", "2i", 0.3125, 0.2393, 0.9045], ["N", "2i", 0.3446, 0.976, 0.5888], ["H", "2i", 0.023, 0.7165, 0.6124], ["H", "2i", 0.1602, 0.6283, 0.6651], ["H", "2i", 0.172, 0.0748, 0.4613], ["H", "2i", 0.2287, 0.7717, 0.1848], ["H", "2i", 0.3251, 0.8123, 0.3784], ["H", "2i", 0.495, 0.152, 0.0321], ["H", "2i", 0.4767, 0.0901, 0.2545]], "relaxed_in": "r²SCAN+rVV10", "starting_structure": "a measured one from the Crystallography Open Database"}, "ground_state": {"method": "r²SCAN+rVV10", "program": "our DFT code", "energy_above_hull_meV_per_atom": 147, "magnetic_order_without_4f_moments": "none"}, "notes_on_the_results": {"notes": ["In 10²¹ V/m², Vzz comes out as +9.27 (asymmetry 0.47) at Nd. That isn't given as a value, since the 4f electrons are frozen as a round shell, which leaves out their own gradient.", "By Löwdin's projections, N1's p orbital along the axis of Vzz holds 1.56 electrons, and the two across it 1.13 each on average; N2's p orbital along the axis of Vzz holds 1.57 electrons, and the two across it 1.13 each on average. These counts move charge from anions to cations, so they compare only between sites with like neighbours, and to about 0.03 electron. In our tests such counts followed large changes of a gradient, but not always those of about 10%.", "Where the asymmetry is near 1, Vzz's sign and axis say little."]}, "run_times": {"this_property": ["Our DFT code, r²SCAN+rVV10 single point with electric field gradients (50 atoms, 96 k-points): 40 s on 16 vCPUs (AMD EPYC).", "Our DFT code, r²SCAN+rVV10 single point (50 atoms, 96 k-points): 47 s on 16 vCPUs (AMD EPYC).", "Together these used 23 vCPU-minutes."]}}